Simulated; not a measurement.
{"formula": "Nb4SiC2S", "space_group": "P-6m2", "property": "electric field gradients and quadrupole couplings", "method": {"name": "r²SCAN", "program": "dft", "known_error": "In our tests on 74 crystals, 83 quadrupole couplings of various elements lay typically 10% from the measured ones, and within 25% four times in five, though small ones can be far off."}, "notes": ["The gradients are for atoms at rest. Vzz is the tensor's principal value of largest size. A coupling is the size of eQVzz/h, for the isotope's tabulated quadrupole moment Q (Stone, IAEA, INDC(NDS)-0833, 2021). A site's number counts its element's sites in the structure's order."], "caution": "Some of these results are doubtful; see the notes after them.", "values": {"sites": {"Nb1": {"Vzz_1e21_V_per_m2": 2.41, "asymmetry": 0.0, "Vzz_axis": "along c", "isotope": "93Nb", "quadrupole_coupling_size_MHz": 18.6, "highest_NQR_line_MHz": 3.11}, "Nb2": {"Vzz_1e21_V_per_m2": 0.39, "asymmetry": 0.0, "Vzz_axis": "along c", "isotope": "93Nb", "quadrupole_coupling_size_MHz": 3.01, "highest_NQR_line_MHz": 0.501}, "Si": {"Vzz_1e21_V_per_m2": -4.44, "asymmetry": 0.0}, "C": {"Vzz_1e21_V_per_m2": 0.3, "asymmetry": 0.0}, "S": {"Vzz_1e21_V_per_m2": 3.17, "asymmetry": 0.0, "isotope": "33S", "quadrupole_coupling_size_MHz": 5.32, "highest_NQR_line_MHz": 2.66}}}, "structure": {"cell": {"a": 3.287, "c": 11.837}, "sites": [["Nb", "2g", 0, 0, 0.3497], ["Nb", "2h", "1/3", "2/3", 0.1569], ["Si", "1a", 0, 0, 0], ["C", "2i", "2/3", "1/3", 0.2543], ["S", "1d", "1/3", "2/3", 0.5]], "relaxed_in": "r²SCAN", "starting_structure": "a calculated one from the Open Quantum Materials Database"}, "ground_state": {"method": "r²SCAN", "program": "dft", "energy_above_hull_meV_per_atom": 65, "magnetic_order": "none"}, "notes_on_the_results": {"notes": ["By Löwdin's projections, Nb1's d orbitals hold 4.14 electrons, and dxy + dx²−y² − (dxz + dyz)/2 − dz² is +0.13, with z along the axis of Vzz; Nb2's d orbitals hold 4.20 electrons, and dxy + dx²−y² − (dxz + dyz)/2 − dz² is −0.06, with z along the axis of Vzz. These counts move charge from anions to cations, so they compare only between sites with like neighbours, and to about 0.03 electron. A positive imbalance makes Vzz more positive, but uneven p orbitals, which aren't counted, often outweigh it.", "At Si, C and S, a coarser mesh of k-points may change the gradient by up to a quarter, or by 0.04 × 10²¹ V/m² where it is small."]}, "run_times": {"this_property": ["r²SCAN single point with electric field gradients (8 atoms, 4,375 k-points): 22 s on 16 vCPUs (Intel Xeon).", "r²SCAN single point with electric field gradients (8 atoms, 2,166 k-points): 34 s on 4 vCPUs (Intel Xeon).", "r²SCAN single point (8 atoms, 1,125 k-points): 27 s on 4 vCPUs (Intel Xeon).", "Together these used 9.9 vCPU-minutes."]}}